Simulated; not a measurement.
{"fragment": "Cp", "formula": "C5H5", "abbreviations": {"Cp": "cyclopentadienyl, C5H5"}, "face": "W(110)", "about": "Part of a network of reactions for the thermal atomic layer deposition of W on itself. The slab was cut from the crystal at rev-vdW-DF2's lattice (a = 3.172 Å), and is 6.7 Å thick, with its lowest 50% of atoms held. In rev-vdW-DF2's tests of this slab with Cl, CO and an adatom, a finer k-mesh than the energies' moved an energy of adsorption by up to 0.04 eV (2.1%), a wider cell (where the site was the same) by 0.010 eV (0.5%), and more held layers by 0.02 eV (0.8%), where the percentages are of those energies' mean size.", "method": "Plane-wave PAW DFT. rev-vdW-DF2 made the structures and vibrations, from starts that learned potentials proposed, and r²SCAN+rVV10, optB88-vdW and RPBE are single points on those structures. optB88-vdW is close kin to rev-vdW-DF2, so their agreement shows little, and RPBE has no dispersion, so it binds large fragments too weakly. A star marks what is adsorbed. Each fragment is alone in its cell on a clean face, where a film that grows is crowded and rough. Energies are electronic, with no zero-point energy unless they say so. The slab is W64, with its lowest 32 atoms held, in a cell of 1.14 nm² by 22.5 Å, with a dipole correction. Its k-mesh is 3×3 for structures and 3×3 for energies, which are extrapolated from a Gaussian smearing of 0.2 eV. Each energy had a search for lower electronic states. rev-vdW-DF2's also tested for a magnet, and the other methods have spin only where it found one. Free molecules and solids were relaxed in rev-vdW-DF2 too, in cells and meshes of their own, and each method has one cutoff for them and the slab. Atoms count as bonded within 1.22 times the sum of their covalent radii plus 0.1 Å, and hollows of different stacking aren't told apart. Wavenumbers are with the slab held still, so by the reduced mass the stretch of a bond to one of its atoms is too low, by up to about half where that atom is much the lighter.", "search": "The learned potential PET-MAD relaxed 112 starts, which were made by docking it at random sites. It then tried 96 changes to the lowest. Another learned potential relaxed 144 more starts. DFT relaxed 4 of the proposed structures.", "known_errors": ["Against 9 binding energies of H, O and small molecules on Ru, Rh and Ir, derived from measurements, the mean absolute error was 0.33 eV (29% of the mean size) in rev-vdW-DF2, 0.49 (43%) in r²SCAN+rVV10, 0.33 (29%) in optB88-vdW and 0.29 (25%) in RPBE. In rev-vdW-DF2, all of them were too strong. RPBE's error is mostly that of NH₃ and two alkanes, which it binds too weakly or not at all. In rev-vdW-DF2, 7 differences between them of over 0.2 eV (0.61 on average) were 25% off, and 100% had the right sign. So rev-vdW-DF2 missed our pass mark (0.2 eV and 25%, with differences under 50% off and 85% right in sign). Trends between faces are barely tested. No measured case had a halogen, a precursor or a large ligand, or was on Mo or a compound.", "A random 75 early fragments were searched again, about three times as hard and from another seed. In rev-vdW-DF2 that found a state over 0.1 eV lower (3% of a mean formation energy) in 6 of them, by at most 0.8 eV. The larger ones among them had had about 50 to 65 starts on PET-MAD, where later ones have 112."], "first_starts_that_became_something_else_on_PET-MAD": {"cyclo[CCHCHCHCH]* + H*": 2, "cyclo[CCCHCHCH]* + 2 H*": 1}, "formation_energy_eV": {"reaction": "5 CH4(g) → (Cp)* + 7.5 H2(g)", "rev-vdW-DF2": 3.51, "r²SCAN+rVV10": 3.92, "optB88-vdW": 3.7, "RPBE": 5.33, "range": "1.82 eV, 44% of their mean size (0.41 eV without RPBE)", "signs": "agree"}, "in_rev-vdW-DF2": {"bonded": "C to 1 W; C to 2 W (×4)", "bonds_to_the_slab_Å": {"C1–W(s)": [2.22], "C3–W(s)": [2.38, 2.52], "C5–W(s)": [2.32, 2.52], "C7–W(s)": [2.32, 2.52], "C9–W(s)": [2.38, 2.52]}, "own_bonds_Å": {"C1–C3": 1.45, "C3–C5": 1.49, "C5–C7": 1.52, "C1–C9": 1.45, "C7–C9": 1.49}, "bader_charge_e": -1.03, "bader_charges_e": {"C1": -0.2, "C3": -0.27, "C5": -0.29, "C7": -0.29, "C9": -0.27}, "work_function_eV": {"clean": 5.02, "with_it": 4.28}, "d_band_centre_of_the_bonded_atoms_when_clean_eV": 0.0, "largest_move_of_a_slab_atom_Å": 0.12, "wavenumbers_cm-1": "126 144 158 265 282 340 532 553 670 697 721 759 808 857 869 892 922 951 996 1025 1175 1211 1232 1292 1298 3031 3032 3041 3047 3118", "poses_and_their_eV_above_it_on_the_structures_mesh": [["C to 1 W; C to 2 W (×4)", 0.0], ["C to 3 W; C to 1 W (×2); C to 2 W (×2)", 0.03], ["C to 1 W (×3); C to 2 W; C to 3 W", 0.09], ["C to 2 W (×4); C to 1 W", 0.1]], "structure_Å": "C1 0.00 0.00 2.31; H2 0.54 0.76 2.87; C3 0.47 -1.36 2.12; H4 1.42 -1.67 2.56; C5 -0.69 -2.29 2.03; H6 -0.71 -3.18 2.66; C7 -1.93 -1.41 2.03; H8 -2.76 -1.72 2.66; C9 -1.44 -0.01 2.12; H10 -2.04 0.79 2.57; W(s) 0.07 0.10 0.10; W(s) 0.91 -2.54 0.09; W(s) -1.80 -2.55 0.01; W(s) -2.70 0.02 0.09"}, "run_times": ["a search for a fragment's poses with the learned potential PET-MAD (74 atoms): 414 s on 16 vCPUs (Intel Xeon).", "relaxations with a learned potential, and not DFT (74 atoms): 10 s on one shared H100.", "rev-vdW-DF2 relaxation of a slab, 5 runs (64 to 74 atoms): 78 to 389 s each on 16 vCPUs (AMD EPYC, Intel Xeon).", "rev-vdW-DF2 single point on a slab, with a search for lower electronic states, 4 runs (64 to 74 atoms): 35 to 394 s each on 16 vCPUs (AMD EPYC, Intel Xeon).", "r²SCAN+rVV10 single point on a slab, with a search for lower electronic states, 2 runs (64 to 74 atoms): 196 to 215 s each on 16 vCPUs (Intel Xeon).", "optB88-vdW single point on a slab, with a search for lower electronic states, 2 runs (64 to 74 atoms): 75 to 96 s each on 16 vCPUs (AMD EPYC, Intel Xeon).", "RPBE single point on a slab, with a search for lower electronic states, 2 runs (64 to 74 atoms): 36 to 170 s each on 16 vCPUs (AMD EPYC, Intel Xeon).", "rev-vdW-DF2 force constants of an adsorbate by finite differences in the DFT code, 2 runs (74 atoms): 2,449 to 3,122 s each on 16 vCPUs (Intel Xeon)."]}